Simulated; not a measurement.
{"formula": "AgMnInCl6", "space_group": "P4_2nm", "property": "electric field gradients and quadrupole couplings", "method": {"name": "r²SCAN+U (U = 1.7 eV on Mn)", "program": "dft", "known_error": "In our tests on 74 crystals, none a known magnet or with a U, 83 quadrupole couplings lay typically 10% from the measured ones, but small ones can be far off, and in four salts with nearly degenerate d orbitals Fe's Mössbauer splittings were mostly 1.6 to 3 times too large."}, "notes": ["The gradients are for atoms at rest. Vzz is the tensor's principal value of largest size. A coupling is the size of eQVzz/h, for the isotope's tabulated quadrupole moment Q (Stone, IAEA, INDC(NDS)-0833, 2021). A site's number counts its element's sites in the structure's order.", "Spin–orbit coupling is left out, which can move the gradients at and beside In. In our tests it moved some heavy elements' by next to nothing, and Bi's in Bi₂Se₃ by over half.", "The gradients are those of the magnetic state, whose order, uneven filling of the orbitals or slight distortion can give a site a gradient or an asymmetry that the structure's symmetry forbids. Where it makes a site's atoms differ, the largest is given. An NQR line leaves out the hyperfine field of that order, which would split it.", "The remaining notes are on the crystal's structure and ground state.", "In our tests on five chlorides and bromides, the gap in r²SCAN with a U was up to 1.5 eV too narrow.", "r²SCAN+U can choose the wrong magnetic order, or give one to a crystal that really has none."], "caution": "Some of these results are doubtful; see the notes after them.", "values": {"sites": {"Ag": {"Vzz_1e21_V_per_m2": 0.73, "asymmetry": 0.52}, "Mn": {"Vzz_1e21_V_per_m2": 1.28, "asymmetry": 0.44, "isotope": "55Mn", "quadrupole_coupling_size_MHz": 10.2, "highest_NQR_line_MHz": 2.97}, "In": {"Vzz_1e21_V_per_m2": 2.8, "asymmetry": 0.91, "isotope": "115In", "quadrupole_coupling_size_MHz": 52.3, "highest_NQR_line_MHz": 8.1}, "Cl1": {"Vzz_1e21_V_per_m2": -11.6, "asymmetry": 0.78, "Vzz_axis": "at right angles to c", "isotope": "35Cl", "quadrupole_coupling_size_MHz": 22.8, "highest_NQR_line_MHz": 12.5}, "Cl2": {"Vzz_1e21_V_per_m2": 13.4, "asymmetry": 0.76, "Vzz_axis": "towards a neighbouring In", "isotope": "35Cl", "quadrupole_coupling_size_MHz": 26.4, "highest_NQR_line_MHz": 14.5}, "Cl3": {"Vzz_1e21_V_per_m2": 12.9, "asymmetry": 0.91, "Vzz_axis": "towards a neighbouring In", "isotope": "35Cl", "quadrupole_coupling_size_MHz": 25.4, "highest_NQR_line_MHz": 14.4}}}, "structure": {"cell": {"a": 6.173, "c": 11.542}, "sites": [["Ag", "2a", 0, 0, 0], ["Mn", "2a", 0, 0, 0.3304], ["In", "2a", 0, 0, 0.6667], ["Cl", "4c", 0.1875, 0.1875, 0.4993], ["Cl", "4c", 0.206, 0.206, 0.174], ["Cl", "4c", 0.2034, 0.2034, 0.823]], "relaxed_in": "r²SCAN+U (U = 1.7 eV on Mn)", "starting_structure": "a calculated one from the Alexandria database"}, "ground_state": {"method": "r²SCAN+U", "program": "dft", "energy_above_hull_meV_per_atom": 30, "magnetic_order": "antiferromagnetic"}, "notes_on_the_results": {"notes": ["By Löwdin's projections, Cl1's p orbital along the axis of Vzz holds 1.95 electrons, and the two across it 1.78 each on average; Cl2's p orbital along the axis of Vzz holds 1.71 electrons, and the two across it 1.92 each on average; Cl3's p orbital along the axis of Vzz holds 1.71 electrons, and the two across it 1.91 each on average. These counts move charge from anions to cations, so they compare only between sites with like neighbours, and to about 0.03 electron. In our tests such counts followed large changes of a gradient, but not always those of about 10%.", "Where the asymmetry is near 1, Vzz's sign and axis say little."]}, "run_times": {"this_property": ["r²SCAN+U single point with electric field gradients (36 atoms, 64 k-points, spin-polarised): 1.9 min on 16 vCPUs (Intel Xeon).", "r²SCAN+U single point (36 atoms, 64 k-points, spin-polarised): 2.6 min on 16 vCPUs (Intel Xeon).", "Together these used 72 vCPU-minutes."]}}